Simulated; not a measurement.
{"step": "CH2CHCH2* → CH2CHCH* + H*", "covered_by": "Cl*, 10 in the cell, or 6.3 a nm²", "face": "MnP-type RhSi(011)", "about": "Part of a network of reactions for the thermal atomic layer deposition of RhSi on itself. The slab was cut from the crystal at rev-vdW-DF2's lattice (a = 5.570, b = 3.107, c = 6.393 Å), and is 7.0 Å thick, with its lowest 50% of atoms held and Si outermost. In rev-vdW-DF2 it had the lowest surface energy of 38 endings of 9 low-index faces that aren't polar, each in its smallest cell, at chemical potentials midway between those of the film's equilibria with its two neighbouring solids. In rev-vdW-DF2's tests of this slab with Cl, CO and an adatom, a finer k-mesh than the energies' moved an energy of adsorption by up to 0.02 eV (1.2%), and more held layers by 0.05 eV (3.8%), where the percentages are of those energies' mean size. The film is taken to be this form of the crystal, though it may grow in another, or be amorphous.", "method": "Plane-wave PAW DFT in our DFT code. rev-vdW-DF2 made the structures and vibrations, from starts that learned potentials proposed, and r²SCAN+rVV10, optB88-vdW and RPBE are single points on those structures. optB88-vdW is close kin to rev-vdW-DF2, so their agreement shows little. RPBE has no dispersion, so it binds large fragments too weakly, to the slab and to each other. A star marks what is adsorbed. Energies are electronic, with no zero-point energy unless they say so. PET-MAD ran with D3 dispersion. The slab is Rh48Si48, with its lowest 48 atoms held, in a cell of 1.58 nm² by 25 Å, with a dipole correction. Its k-mesh is 2×2 shifted for structures and 2×2 shifted for energies, which are extrapolated from a Gaussian smearing of 0.2 eV. Each energy had a search for lower electronic states. rev-vdW-DF2's also tested for a magnet, and the other methods have spin only where it found one. In a bond or a structure the slab's atoms are marked (s) and the layer's (l), and z is from the slab's highest atom under the layer alone. Atoms count as bonded within 1.22 times the sum of their covalent radii plus 0.1 Å, and hollows of different stacking aren't told apart. Wavenumbers are with the slab held still, so by the reduced mass the stretch of a bond to one of its atoms is too low, by up to about half where that atom is much the lighter. The layer is held still too, so the stretch of a heavy atom's bond to one of its light atoms can be several times too low. The layer's copies are spectators, and whatever the equation names is added to them. Every structure has that same count, which stay whole on the slab but are arranged anew, and its energy is taken against the layer alone, as its own search arranged it, which needn't be the lowest way. What is added can squeeze the spectators into the rest of a small cell, which can cost more than on a wide face at this coverage. Only a metal atom that is added, bare or in a complex, may bond to spectators, and not if one of its ligands is their like. Any other bond to one counts as another species, and so as another step. Whether such a layer would form, or last at a process's temperature, isn't tested here. Each reactant and product is at its lowest found, in a cell of its own with the whole layer.", "the_layer_alone_in_rev-vdW-DF2": {"copies_by_their_bonds": {"Cl to 1 Si": 8, "Cl to 2 Rh": 2}}, "search": "The learned potential PET-MAD began 18 scans and 40 guesses with the bonds half made, tried tops in 64 further arrangements of the spectators, and refined the lowest. DFT tried 3 of its lowest paths, and a lower one may exist. Moves between sites, of the spectators too, are taken to be faster than the step.", "known_errors": ["Against 15 barriers of small molecules on Ru, Rh, Ir and NiAl, derived from measurements (three are those of functionals that match molecular beams, one of them RPBE), the mean absolute error was 0.41 eV (46% of the mean size) in rev-vdW-DF2, 0.50 (55%) in r²SCAN+rVV10, 0.35 (39%) in optB88-vdW and 0.16 (18%) in RPBE. On average rev-vdW-DF2 put the 7 from the gas 0.56 eV (77%) too low, the 5 splittings on the surface 0.29 eV (31%) too low and the 3 recombinations 0.28 eV (22%) too high. In rev-vdW-DF2, 29 differences between them of over 0.2 eV (0.87 on average) were 58% off, and 86% had the right sign. So rev-vdW-DF2 missed our pass mark (0.2 eV and 25%, with differences under 50% off and 85% right in sign). RPBE met it. Trends between faces are barely tested. No measured case had a halogen, a precursor or a large ligand, or was on Mo or a silicide.", "That check is of clean faces. Among spectators only two values were checked, water's binding among O on Ru and CO's barrier to burning among O on Rh (with 0.44 of a layer, against the measured 0.5), and the mean absolute error was 0.18 eV (20% of the mean size) in rev-vdW-DF2, 0.33 (37%) in r²SCAN+rVV10, 0.18 (21%) in optB88-vdW and 0.27 (30%) in RPBE. These are too few for a pass.", "A lower arrangement may exist. A fragment that is no step's reactant has seldom had such a start.", "Of 161 random states and tops on covered faces, a search twice as long from another seed found one lower by over 0.1 eV for 29 (18%), by 1.12 eV at most, and only a higher one for 25. It found one for 1 of the 2 that had none.", "In 14 random cases with no spin in the narrower cells, VASP's r²SCAN+rVV10 gave the saddles' heights over their two ends within 0.008 eV of this program's on average (1.0% of their mean size), and 0.04 eV at worst."], "outcome": "The top is a saddle that was converged on DFT's forces, with a negative curvature along its mode. DFT relaxations from its two sides gave the structures before and after it. Those could stop at 0.05 eV/Å, so either may be a shelf and no true minimum.", "top_above_the_reactants_eV": {"covered": {"rev-vdW-DF2": 1.0, "r²SCAN+rVV10": 1.03, "optB88-vdW": 1.15, "RPBE": 1.19, "range": "0.19 eV, 17% of their mean size (0.15 eV without RPBE)"}, "clean": {"rev-vdW-DF2": 0.94, "r²SCAN+rVV10": 0.99, "optB88-vdW": 0.97, "RPBE": 0.99}}, "top_above_the_products_eV": {"covered": {"rev-vdW-DF2": 1.18, "r²SCAN+rVV10": 1.32, "optB88-vdW": 1.16, "RPBE": 1.17, "range": "0.16 eV, 13% of their mean size (0.16 eV without RPBE)"}, "clean": {"rev-vdW-DF2": 0.82, "r²SCAN+rVV10": 0.95, "optB88-vdW": 0.85, "RPBE": 0.75}}, "reaction_energy_eV": {"covered": {"rev-vdW-DF2": -0.18, "r²SCAN+rVV10": -0.29, "optB88-vdW": -0.01, "RPBE": 0.02, "range": "0.31 eV, 248% of their mean size (0.28 eV without RPBE)", "signs": "too near zero to tell"}, "clean": {"rev-vdW-DF2": 0.12, "r²SCAN+rVV10": 0.05, "optB88-vdW": 0.11, "RPBE": 0.23}}, "rise_of_the_top_from_the_clean_face_eV": {"rev-vdW-DF2": 0.7, "r²SCAN+rVV10": 0.75, "optB88-vdW": 0.82, "RPBE": 1.56, "range": "0.86 eV, 90% of their mean size (0.12 eV without RPBE)", "signs": "agree"}, "rates": {"about": "By transition-state theory, at kT/h over the highest in free energy of the top and the two sides, with no tunnelling, diffusion or count of equivalent paths. Where two fragments meet, a constant is per site, and is to be multiplied by both coverages. The adsorbate's atoms vibrate harmonically on a rigid slab, with imaginary modes and those under 50 cm⁻¹ raised to that, which understates the entropy of what is loosely bound. They leave out the layer's own vibrations and the entropy of its arrangements.", "°C": [200, 300, 400], "forward": {"rev-vdW-DF2_zero_point_change_to_the_top_eV": -0.21, "rev-vdW-DF2_prefactor_over_the_top_at_300_°C_per_s": "9.2e+12", "log10_rate_constant_per_s": {"rev-vdW-DF2": [4.4, 6.0, 7.1], "r²SCAN+rVV10": [4.1, 5.7, 6.9], "optB88-vdW": [2.8, 4.7, 6.0], "RPBE": [2.4, 4.3, 5.7], "range": [2.0, 1.7, 1.4], "range_without_RPBE": [1.6, 1.3, 1.1]}}, "backward": {"rev-vdW-DF2_zero_point_change_to_the_top_eV": -0.06, "rev-vdW-DF2_prefactor_over_the_top_at_300_°C_per_s": "1.9e+13", "log10_rate_constant_per_s": {"rev-vdW-DF2": [1.3, 3.4, 4.9], "r²SCAN+rVV10": [-0.2, 2.2, 3.9], "optB88-vdW": [1.5, 3.6, 5.1], "RPBE": [1.4, 3.5, 5.0], "range": [1.7, 1.4, 1.2], "range_without_RPBE": [1.7, 1.4, 1.2]}}}, "in_rev-vdW-DF2": {"apart": {"CH2CHCH2*": "C to 1 Rh; C to 1 Si", "CH2CHCH*": "C to 2 Rh; C to 1 Rh (×2)", "H*": "H to 1 Rh"}, "along_the_path": {"before": {"eV_against_the_top_on_the_structures_mesh": -0.81, "parting_C1–H2_Å": 1.09, "bonded": "C to 1 Rh; C to 1 Si"}, "top": {"eV_against_the_top_on_the_structures_mesh": 0.0, "parting_C1–H2_Å": 1.71, "bonded": "C to 1 Rh; H to 1 Rh; C to 1 Si"}, "after": {"eV_against_the_top_on_the_structures_mesh": -0.03, "parting_C1–H2_Å": 2.13, "bonded": "C to 1 Rh; H to 1 Rh; C to 1 Si"}}, "at_the_top": {"bonds_to_the_slab_Å": {"C1–Rh(s)": [2.1], "H2–Rh(s)": [1.65], "C6–Si(s)": [1.9]}, "own_bonds_Å": {"C1–H3": 1.09, "C1–C4": 1.35, "C4–H5": 1.1, "C4–C6": 1.48, "C6–H7": 1.11, "C6–H8": 1.11}, "bader_charge_e": -0.58, "bader_charges_e": {"C1": -0.21, "H2": 0.04, "H3": 0.07, "C4": 0.0, "H5": 0.06, "C6": -0.66, "H7": 0.06, "H8": 0.06}, "work_function_eV": {"the_layer_alone": 6.02, "with_it": 5.71}, "wavenumbers_cm-1": "432i 103 160 186 305 410 496 553 606 667 730 906 943 1062 1083 1188 1214 1338 1443 1601 2908 2938 2990 3065", "to_the_nearest_spectators_Å": ["H3–Cl(l) 2.55", "H8–Cl(l) 2.87", "H2–Cl(l) 2.90"], "structure_Å": "C1 0.00 0.00 1.17; H2 -0.90 1.24 0.40; H3 -0.93 -0.47 1.51; C4 0.84 0.52 2.09; H5 0.54 0.45 3.14; C6 2.18 1.09 1.79; H7 2.94 0.62 2.44; H8 2.24 2.17 2.01; Rh(s) 0.49 -0.46 -0.81; Rh(s) -1.47 1.50 -1.12; Si(s) 2.61 0.80 -0.03; Cl(l) -3.33 0.20 2.03; Cl(l) 4.76 3.55 2.05; Cl(l) -1.76 3.49 2.03"}}, "doubts": ["Some of these results are doubtful; see the notes after them."], "notes_on_the_results": {"doubts": ["In rev-vdW-DF2 the minimum just after the top is shallow, and lies about 1.15 eV above the products' own states. The way on from there wasn't followed, so the barrier may be too low."]}, "run_times": ["a search for a fragment's layers with the learned potential PET-MAD (116 atoms): 2,883 s on 16 vCPUs (AMD EPYC).", "anneals by molecular dynamics, and relaxations with a learned potential, and not DFT (106 atoms): 41 s on one shared H100.", "relaxations with a learned potential, and not DFT (106 atoms): 2 s on one shared H100.", "rev-vdW-DF2 relaxation of a slab in our DFT code, 4 runs (106 atoms): 92 to 190 s each on 16 vCPUs (AMD EPYC).", "rev-vdW-DF2 single point on a slab in our DFT code, with a search for lower electronic states, 4 runs (106 to 114 atoms): 30 to 781 s each on 16 vCPUs (AMD EPYC, Intel Xeon).", "a search for a fragment's poses with the learned potential PET-MAD (104 atoms): 1,362 s on 16 vCPUs (Intel Xeon).", "a search for a step's saddles with the learned potential PET-MAD, 2 runs (104 to 114 atoms): 1,217 to 2,302 s each on 16 vCPUs (AMD EPYC, Intel Xeon).", "a search for a fragment's poses among spectators with the learned potential PET-MAD (114 atoms): 315 s on 16 vCPUs (AMD EPYC).", "rev-vdW-DF2 search for a saddle and its ends in our DFT code, with the learned potential PET-MAD choosing the steps (114 atoms): 1,184 s on 16 vCPUs (AMD EPYC).", "r²SCAN+rVV10 single point on a slab in our DFT code, with a search for lower electronic states, 2 runs (106 to 114 atoms): 150 to 204 s each on 16 vCPUs (AMD EPYC).", "optB88-vdW single point on a slab in our DFT code, with a search for lower electronic states, 2 runs (106 to 114 atoms): 44 to 47 s each on 16 vCPUs (AMD EPYC).", "RPBE single point on a slab in our DFT code, with a search for lower electronic states, 2 runs (106 to 114 atoms): 38 to 73 s each on 16 vCPUs (Intel Xeon).", "rev-vdW-DF2 force constants of an adsorbate by finite differences in our DFT code, 2 runs (114 atoms): 901 to 1,726 s each on 16 vCPUs (Intel Xeon)."]}